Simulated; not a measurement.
{"formula": "CuOsF6", "space_group": "P-1", "property": "a calculation that gave no result", "of": {"calculation": "magnetocrystalline anisotropy", "settings": {"functional": "r2SCAN", "self-consistent": false}}, "method": {"name": "magnetocrystalline anisotropy, for the crystal as relaxed in r²SCAN+U (U = 3 eV on Cu)", "program": "dft"}, "notes": ["The remaining notes are on the crystal's structure and ground state.", "The magnetic orders were compared without spin–orbit coupling, which is strong on Os, and can change which is lowest.", "r²SCAN+U can choose the wrong magnetic order, or give one to a crystal that really has none.", "With a U, an order of the d orbitals can distort a crystal far more than it really does."], "caution": "The crystal's structure or ground state is in some doubt; see the notes after the results.", "structure": {"cell": {"a": 4.915, "b": 4.983, "c": 5.343, "alpha": 115.26, "beta": 90.26, "gamma": 118.19}, "sites": [["Cu", "1a", 0, 0, 0], ["Os", "1f", 0.5, 0, 0.5], ["F", "2i", 0.108, 0.8662, 0.2606], ["F", "2i", 0.2568, 0.8535, 0.7542], ["F", "2i", 0.4198, 0.5454, 0.2665]], "relaxed_in": "r²SCAN+U (U = 3 eV on Cu)", "starting_structure": "a calculated one, made by putting other elements into a structure from the Materials Project or the Crystallography Open Database and relaxing it with the learned potential PET-OMat"}, "ground_state": {"method": "r²SCAN+U", "program": "dft", "energy_above_hull_meV_per_atom": 24, "magnetic_order": "antiferromagnetic", "kind_of_order_is_decided_in_this_method": false}, "notes_on_the_results": {"notes": ["The anisotropy is not settled, since second variation couldn't be solved, and self-consistent runs alone aren't made for an order of so low a symmetry. The finest k-mesh has 80 points, with a smearing of 0.05 eV.", "The remaining notes are on the crystal's structure and ground state.", "The crystal's relaxation began in space group R-3 with 8 atoms in the primitive cell, and didn't keep that symmetry.", "The magnetic order is undecided, since the lowest states are too close to rank with confidence.", "The gap depends on the order: in r²SCAN+U and on the same k-points, another state, with a net moment of 3.0 μB per formula unit, has no gap.", "The crystal has moments on Os, which has no U, and in our tests on such compounds the gap in r²SCAN+U was typically a third of HSE06's."]}, "run_times": {"this_calculation": ["r²SCAN single point with force-theorem magnetic anisotropy, stopped by an error (16 atoms, 80 k-points, spin-polarised): 65 s on 16 vCPUs (Intel Xeon).", "r²SCAN single point (16 atoms, 80 k-points, spin-polarised): 13 s on 16 vCPUs (AMD EPYC).", "pymatgen, Ewald sums of magnetic dipoles: 1 s on 4 vCPUs (AMD EPYC).", "Together these used 21 vCPU-minutes."]}}